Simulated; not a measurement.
{"formula": "ScHfC", "space_group": "Pmmn", "property": "relaxed structure and formation energy", "method": {"name": "r²SCAN", "program": "dft", "known_error": "On alloys and other crystals with few anions or none in our tests, it missed measured formation enthalpies by 0.05 eV per atom and volumes by 1.5% on average. Its competing phases and elements may have used any of our builds. Put on one zero, their energies agreed within 0.13 meV per atom in nine of ten, but about one magnetic run in fifty ended in another state."}, "notes": ["A learned potential took the relaxation's first steps, and DFT finished it. No distortion of lower symmetry was looked for, except any that an order of spins or orbitals brings, so the crystal may be unstable against one.", "The values with spin–orbit coupling rest on a further run, with no atom moved. All the others leave it out.", "The hull is built from a list of measured and predicted phases of these elements, in the same method. Most of those were relaxed by a learned potential and then loosely by DFT, which in a few left the potential's cell as it was.", "In our tests the cohesive energies of 22 transition metals missed by 0.4 eV per atom on average, and a compound carries its elements' errors in proportion.", "The states at the Fermi level are averaged over about 0.1 eV.", "The formation energy is relative to hcp Sc (ferromagnetic in r²SCAN, unlike the real metal; the moments lower that metal by about 40 meV per Sc atom), hcp Hf and graphite.", "Our list of phases has no other structure of this formula, so none was compared."], "structure": {"origin_choice": 2, "cell": {"a": 3.322, "b": 4.609, "c": 6.621}, "sites": [["Sc", "2a", 0.25, 0.25, 0.1382], ["Hf", "2a", 0.25, 0.25, 0.6072], ["C", "2b", 0.25, 0.75, 0.6252]], "relaxed_in": "r²SCAN", "before_relaxation": {"source": "a calculated one from the Alexandria database", "space_group": "Pmmn", "origin_choice": 2, "cell": {"a": 3.323, "b": 4.624, "c": 6.63}, "sites": [["Sc", "2a", 0.25, 0.25, 0.1376], ["Hf", "2a", 0.25, 0.25, 0.6075], ["C", "2b", 0.25, 0.75, 0.6257]]}}, "values": {"formation_energy_eV_per_atom": -0.687, "energy_above_hull_meV_per_atom": 45, "cohesive_energy_eV_per_atom": 6.69, "band_gap_eV": 0.0, "states_at_fermi_level_per_eV_per_atom": 0.62, "unenhanced_sommerfeld_coefficient_mJ_per_K2_per_mol_of_atoms": 1.46, "density_g_per_cm3": 7.71, "volume_Å3_per_atom": 16.9, "magnetic_order": "none", "formation_energy_with_spin_orbit_eV_per_atom": -0.688, "band_gap_with_spin_orbit_eV": 0.0, "states_at_fermi_level_with_spin_orbit_per_eV_per_atom": 0.62, "dimensions_of_bonding": 3, "is_polar": false, "nearest_neighbours_Å": {"Hf–C": 2.26, "Sc–C": 2.28}, "neighbours": {"Sc": "2 C at 2.28 Å (93° apart), 6 Hf (1 at 3.11, 4 at 3.30 and 1 at 3.52 Å) and 6 Sc (2 at 3.32 and 4 at 3.38 Å)", "Hf": "4 C (2 at 2.26 and 2 at 2.31 Å), 6 Sc (1 at 3.11, 4 at 3.30 and 1 at 3.52 Å) and 6 Hf (4 at 3.18 and 2 at 3.32 Å)", "C": "4 Hf (2 at 2.26 and 2 at 2.31 Å) and 2 Sc at 2.28 Å [CHf₄Sc₂ octahedron, angles 86 to 94°]"}, "lowest_mixture_of_other_formulas": [{"formula": "Hf6C5", "space_group": "C2/m", "share_of_atoms": 0.611, "formation_energy_eV_per_atom": -1.04, "structure_is_from": "Alexandria"}, {"formula": "Sc", "share_of_atoms": 0.222}, {"formula": "Sc2C", "space_group": "R-3m", "share_of_atoms": 0.167, "formation_energy_eV_per_atom": -0.579, "structure_is_by_analogy": true}], "energy_above_that_mixture_meV_per_atom": 45}, "notes_on_the_results": {"notes": ["Through its 4 C, Hf shares edges with 4 Hf, and corners with 4 Hf (Hf–C–Hf 94 to 174°). That count leaves out Sc.", "No lower state came from starting with parallel or opposed spins."]}, "run_times": {"relaxation_and_ground_state": ["The learned potential PET-MAD, first guess at the structure, which DFT may not use (6 atoms): 14 s on 4 vCPUs (Intel Xeon).", "r²SCAN single point, 10 runs: from 7 s (6 atoms, 360 k-points, light settings) to 40 s (12 atoms, 160 k-points, spin-polarised, light settings) on 4 vCPUs (AMD EPYC), summing to 3.0 min.", "r²SCAN single point, 2 runs (12 atoms, spin-polarised, light settings): 13 s (180 k-points) and 16 s (160 k-points) on 16 vCPUs (AMD EPYC).", "r²SCAN relaxation (6 atoms, 360 k-points, 6 steps): 24 s on 4 vCPUs (AMD EPYC).", "r²SCAN single point with band energies (6 atoms, 432 k-points, bands at 352 k-points): 8 s on 16 vCPUs (AMD EPYC).", "r²SCAN single point with density of states (6 atoms, 216 k-points, 1,728-point k-mesh for the density of states): 15 s on 4 vCPUs (AMD EPYC).", "r²SCAN+SOC single point with density of states (6 atoms, 216 k-points, 1,728-point k-mesh for the density of states): 19 s on 16 vCPUs (AMD EPYC).", "Together these used 30 vCPU-minutes."]}}